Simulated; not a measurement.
{"film": "amorphous InGaZnO₄", "defect": "an oxygen vacancy", "method": "Plane-wave PAW DFT in VASP 6.6.1, with the potentials In_d, Ga_d_GW, Zn, O and H, at 450 eV, in a periodic amorphous cell of about 72 metal atoms, made self-consistent at the one k-point (¼, ¼, ¼). Each run begins with a rough one in PBEsol, which in a charged cell gives a BRMIX warning, as it starts from neutral atoms. Every run is a single point at a structure that r²SCAN relaxed in our DFT code, in a cell that a learned potential had quenched. A defect's structure is a minimum from a search about one site. It needn't be the lowest there, nor its charge the stable one. The cell has one defect for about 100 O, and a uniform background cancels any charge. Its O are matched to the perfect film's by the least movement, which also names any vacant site, and a distance from the defect is from the nearest of that site and its H. The O K edge is the absorption of X-rays by one O's 1s electron, in the dipole approximation, as the mean of three polarisations. The cell is made self-consistent, without spin, with a whole 1s electron or half of one taken from that O and from the cell, in the meta-GGA r²SCAN or LAK. With that density held, the empty levels are found at four special k-points. A line's energy is its level, plus the cost in total energy of the whole hole in the same functional, plus one constant for each method, which puts crystalline ZnO's highest peak at 537.6 eV, the median of seven published spectra, which span 1.1 eV. Lines are Gaussians, 1 eV wide at half height, and there are no vibrations or excitations of a second electron. Everything is for 528 to 548 eV. The edge is where the cross-section first reaches 0.25 Mb, the mean energy is weighted by it, and a peak is a maximum that stands out by 3% of the highest. An initial-state shift is the depth of r²SCAN's 1s level with no hole, less the mean in the perfect cell. For that, the levels of the half of the atoms that lie furthest from the defect are aligned with the perfect cell's. The O is the hydroxyl's, or at a vacancy the one within 4 Å whose level the vacancy changes most, up or down. It's compared with the O at the same site of the perfect film. A film's spectrum would be the mean over all its O. In, Ga and Zn count as bonded to O within 2.65, 2.35 and 2.5 Å, and to H within 2.45, 2.2 and 2.25, and H to O within 1.3.", "film's_making": "The film is modelled by 8 cubic, periodic and stoichiometric cells of 168 atoms, with no surface and no hydrogen of their own. A learned potential cooled each from a melt, at 10 K/ps from 1,900 to 700 K, at no pressure. r²SCAN relaxed the cells to zero pressure, though a cube keeps a shear stress of about 1 GPa, and aged them: it put a vacancy (neutral, and +2) or a proton at each O, or a hydride beside each metal atom, relaxed, undid that and relaxed again, and kept any form that was over 0.04 eV lower with no O–O or metal–metal bond. A wider search can still find lower ones. A sputtered or ALD film isn't made so, and its structure may differ.", "known_errors": "At three sites in r²SCAN with a whole hole, a 3×3×3 mesh in place of the four k-points changed the cross-section by 1% on average, and moved the edge and peaks by at most 0.1 eV, though a faint peak can come or go. No larger cell was tried, and no second code has repeated a spectrum.", "lab_check": "Six measured peaks of crystalline β-Ga₂O₃, In₂O₃ and Mg(OH)₂ were compared with our nearest ones. On the scale that we had fixed beforehand, from the highest peaks of ZnO and MgO, r²SCAN's with a whole hole were 1.0 eV off on average, or 30% of the peaks' spacing, which misses our bar of 15%. That matched different peaks of MgO, so after seeing the spectra we set the scale here on ZnO alone. On it the miss is 0.5 eV (15%) with a whole hole in either functional, which is no fresh test. Half a hole does as well on the oxides, but gives no separate first peak in the hydroxide. The heights weren't checked, and we found no measured spectrum of a film like these or of a defect.", "series": "O K edges: oxygen vacancies in amorphous InGaZnO₄", "cell": {"name": "cell 1, site 94", "atoms_with_no_defect": "In24 Ga24 Zn24 O96", "side_Å": 12.93, "film's_density_g/cm³": 5.84}, "charge": "0", "metals_about_the_vacant_site_in_the_perfect_film": "In3", "atoms_within_4_Å_of_the_defect_or_described_below,_by_their_numbers_in_this_cell,_xyz_in_Å": "the vacant site: 0.00 0.00 0.00; In 13: 0.13 1.64 0.59; In 17: -1.37 -0.49 -1.10; In 3: 1.81 -0.97 -0.05; O 139: 0.46 -2.06 -1.24; O 127: 0.58 0.74 2.56; O 166: -2.79 -0.39 0.60; O 153: 2.42 0.43 -1.55; O 162: 1.31 -2.12 1.69; O 121: 0.23 2.78 -1.26; Zn 51: 0.93 1.54 -2.51; O 86: -0.48 0.32 -3.04; O 126: -2.51 1.45 -1.37; In 2: -0.06 -1.19 3.00; O 76: -1.28 -2.49 1.98; O 94: -1.79 2.82 0.82; Ga 38: -2.95 1.39 1.23; O 72: 3.31 0.88 1.13; O 101: 1.35 3.09 1.45; O 136: -2.16 -2.13 -2.29; Zn 65: -1.68 3.18 -1.26", "about_this_form": ["In r²SCAN this form's highest filled level lies 0.3 to 0.7 eV under the conduction edge. "], "O": "atom 139", "is": "the most changed O within 4 Å", "neighbours_(and_how_many_O_each_metal_has)": "Zn at 2.10 Å (4 O), In at 2.11 Å (4 O), In at 2.28 Å (5 O), In at 2.42 Å (5 O)", "from_the_defect_Å": 2.45, "in_the_perfect_film": "Zn at 1.98 Å (5 O), In at 2.04 Å (5 O), In at 2.14 Å (5 O)", "moved_from_there_Å": 0.45, "initial-state_shift_in_r²SCAN_eV": -0.33, "of_which_the_change_from_the_perfect_film_eV": 0.61, "absorption_in_the_perfect_film": {"cross-section_in_Mb_at_every_0.5_eV_from_528_eV": {"r²SCAN, whole hole": "0.00 0.00 0.00 0.00 0.02 0.08 0.22 0.39 0.55 0.63 0.60 0.54 0.51 0.57 0.66 0.72 0.75 0.82 0.94 1.03 0.99 0.81 0.66 0.57 0.50 0.45 0.39 0.36 0.34 0.30 0.27 0.27 0.30 0.31 0.29 0.30 0.35 0.38 0.38 0.38 0.38", "r²SCAN, half a hole": "0.00 0.00 0.01 0.02 0.07 0.17 0.29 0.44 0.58 0.60 0.58 0.53 0.54 0.61 0.69 0.73 0.77 0.85 0.97 1.15 1.24 1.14 0.95 0.82 0.71 0.56 0.49 0.48 0.43 0.37 0.34 0.35 0.36 0.34 0.34 0.37 0.40 0.40 0.40 0.40 0.43", "LAK, whole hole": "0.00 0.00 0.00 0.01 0.03 0.10 0.25 0.40 0.55 0.61 0.57 0.52 0.50 0.57 0.67 0.71 0.73 0.81 0.92 0.97 0.91 0.75 0.61 0.55 0.50 0.44 0.38 0.35 0.33 0.30 0.28 0.28 0.30 0.30 0.29 0.31 0.35 0.37 0.37 0.37 0.38"}, "peaks_in_eV_(and_Mb)": {"r²SCAN, whole hole": "532.5 (0.63), 537.6 (1.04)", "r²SCAN, half a hole": "532.4 (0.61), 538.0 (1.24)", "LAK, whole hole": "532.4 (0.61), 537.5 (0.97)"}, "edge_eV": {"r²SCAN, whole hole": 531.08, "r²SCAN, half a hole": 530.83, "LAK, whole hole": 531.01}, "mean_energy_eV": {"r²SCAN, whole hole": 538.34, "r²SCAN, half a hole": 538.48, "LAK, whole hole": 538.32}}, "absorption_with_the_defect": {"cross-section_in_Mb_at_every_0.5_eV_from_528_eV": {"r²SCAN, whole hole": "0.00 0.00 0.00 0.01 0.07 0.20 0.35 0.51 0.74 0.73 0.66 0.65 0.61 0.59 0.60 0.61 0.66 0.78 0.95 0.98 0.83 0.69 0.60 0.52 0.50 0.49 0.42 0.32 0.25 0.24 0.24 0.25 0.27 0.28 0.27 0.26 0.29 0.34 0.36 0.37 0.35", "r²SCAN, half a hole": "0.00 0.00 0.01 0.06 0.17 0.31 0.43 0.65 0.78 0.71 0.69 0.71 0.72 0.70 0.67 0.67 0.74 0.90 1.12 1.20 1.04 0.90 0.77 0.72 0.72 0.64 0.48 0.36 0.31 0.30 0.30 0.31 0.32 0.31 0.29 0.31 0.35 0.38 0.39 0.37 0.38", "LAK, whole hole": "0.00 0.00 0.00 0.02 0.09 0.22 0.35 0.52 0.72 0.71 0.65 0.62 0.58 0.58 0.58 0.59 0.65 0.77 0.91 0.91 0.76 0.65 0.57 0.51 0.50 0.49 0.41 0.31 0.25 0.24 0.26 0.26 0.27 0.28 0.27 0.27 0.31 0.34 0.35 0.35 0.33"}, "peaks_in_eV_(and_Mb)": {"r²SCAN, whole hole": "532.2 (0.76), 537.3 (1.00)", "r²SCAN, half a hole": "532.0 (0.78), 537.4 (1.21)", "LAK, whole hole": "532.2 (0.74), 537.2 (0.93)"}, "edge_eV": {"r²SCAN, whole hole": 530.65, "r²SCAN, half a hole": 530.28, "LAK, whole hole": 530.59}, "mean_energy_eV": {"r²SCAN, whole hole": 537.88, "r²SCAN, half a hole": 537.85, "LAK, whole hole": 537.88}}, "change_from_the_perfect_film_eV": {"edge": {"r²SCAN, whole hole": -0.43, "r²SCAN, half a hole": -0.55, "LAK, whole hole": -0.42}, "mean energy": {"r²SCAN, whole hole": -0.46, "r²SCAN, half a hole": -0.63, "LAK, whole hole": -0.44}}, "run_times": ["r²SCAN ground state, with core levels and field gradients, in VASP, 2 runs (167 to 168 atoms): 577 to 859 s each on 16 vCPUs (AMD EPYC).", "r²SCAN single point with a core hole, and its absorption at that density, in VASP, 2 runs (167 to 168 atoms): 2,356 to 2,614 s each on 16 vCPUs (AMD EPYC).", "r²SCAN single point with half a core hole, and its absorption at that density, in VASP, 2 runs (167 to 168 atoms): 3,390 to 3,453 s each on 16 vCPUs (AMD EPYC).", "LAK single point with a core hole, and its absorption at that density, in VASP, 2 runs (167 to 168 atoms): 1,537 to 4,047 s each on 16 vCPUs (AMD EPYC, Intel Xeon).", "LAK ground state, with core levels and field gradients, in VASP, 2 runs (167 to 168 atoms): 547 to 689 s each on 16 vCPUs (AMD EPYC)."]}